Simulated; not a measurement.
{"formula": "FeC3O3S", "space_group": "P-1", "property": "relaxed structure and formation energy", "method": {"name": "r²SCAN+rVV10", "program": "dft", "known_error": "On crystals of molecules or chains in our tests, it missed measured formation enthalpies by 0.07 eV per atom and volumes by 3% on average. Its competing phases and elements may have used any of our builds. Put on one zero, their energies agreed within 0.13 meV per atom in nine of ten, but about one magnetic run in fifty ended in another state."}, "notes": ["The hull is built from a list of measured and predicted phases of these elements, in the same method. Most of those were relaxed by a learned potential and then loosely by DFT, which in a few left the potential's cell as it was.", "In our tests the cohesive energies of 22 transition metals missed by 0.4 eV per atom on average, and a compound carries its elements' errors in proportion.", "The cohesive energy is relative to free atoms, and not to free molecules.", "A label such as Fe1 counts that element's sites, in the structure's order.", "Our list of phases has no other structure of this formula, so none was compared.", "In a crystal of molecules, the gap in r²SCAN+rVV10 was typically 35 to 45% narrower than by G₀W₀ in our tests."], "structure": {"cell": {"a": 6.332, "b": 7.516, "c": 11.309, "alpha": 85.02, "beta": 75.06, "gamma": 78.67}, "sites": [["Fe", "2i", 0.1383, 0.0079, 0.2242], ["Fe", "2i", 0.2945, 0.6778, 0.2652], ["C", "2i", 0.0443, 0.5971, 0.3255], ["C", "2i", 0.104, 0.2147, 0.1382], ["C", "2i", 0.1401, 0.0131, 0.7124], ["C", "2i", 0.1652, 0.1019, 0.3553], ["C", "2i", 0.3468, 0.7048, 0.4081], ["C", "2i", 0.4692, 0.4656, 0.2309], ["O", "2i", 0.0811, 0.3525, 0.0864], ["O", "2i", 0.119, 0.4565, 0.6392], ["O", "2i", 0.1792, 0.1665, 0.4405], ["O", "2i", 0.32, 0.0315, 0.6705], ["O", "2i", 0.3804, 0.7235, 0.5005], ["O", "2i", 0.4212, 0.6741, 0.7901], ["S", "2i", 0.2429, 0.7937, 0.0834], ["S", "2i", 0.4843, 0.8719, 0.1435]], "relaxed_in": "r²SCAN+rVV10", "before_relaxation": {"source": "a measured one from the Crystallography Open Database", "space_group": "P-1", "cell": {"a": 6.538, "b": 7.743, "c": 11.413, "alpha": 83.87, "beta": 75.66, "gamma": 78.73}, "sites": [["Fe", "2i", 0.1392, 0.0084, 0.2202], ["Fe", "2i", 0.292, 0.6845, 0.2629], ["C", "2i", 0.0478, 0.6016, 0.3252], ["C", "2i", 0.1081, 0.2152, 0.1301], ["C", "2i", 0.137, 0.0085, 0.7184], ["C", "2i", 0.1679, 0.0984, 0.3523], ["C", "2i", 0.3478, 0.7057, 0.4069], ["C", "2i", 0.4673, 0.4753, 0.2276], ["O", "2i", 0.0894, 0.347, 0.0763], ["O", "2i", 0.108, 0.4506, 0.638], ["O", "2i", 0.1838, 0.1574, 0.4357], ["O", "2i", 0.3108, 0.0233, 0.6785], ["O", "2i", 0.3823, 0.72, 0.4978], ["O", "2i", 0.4241, 0.6559, 0.7946], ["S", "2i", 0.2388, 0.8031, 0.0827], ["S", "2i", 0.4735, 0.8774, 0.1426]]}}, "values": {"formation_energy_eV_per_atom": -0.662, "energy_above_hull_meV_per_atom": 300, "cohesive_energy_eV_per_atom": 5.62, "band_gap_eV": 2.75, "gap_is_direct": false, "least_direct_gap_eV": 2.76, "density_g_per_cm3": 2.24, "volume_Å3_per_atom": 15.92, "magnetic_order": "none", "dimensions_of_bonding": 0, "is_polar": false, "nearest_neighbours_Å": {"C–O": 1.14, "Fe–C": 1.76, "S–S": 2.02}, "neighbours": {"Fe1 and Fe2": "3 C at 1.76 to 1.77 Å, 2 S at 2.22 to 2.25 Å and 1 Fe at 2.53 Å", "C1, C2, C3, C4, C5 and C6": "1 O at 1.14 to 1.15 Å and 1 Fe at 1.76 to 1.77 Å (O–C–Fe 177 to 180°)", "O1, O2, O3, O4, O5 and O6": "1 C at 1.14 to 1.15 Å", "S1 and S2": "1 S at 2.02 Å and 2 Fe at 2.22 to 2.25 Å"}, "lowest_mixture_of_other_formulas": [{"formula": "CO2", "space_group": "Pa-3", "share_of_atoms": 0.422, "formation_energy_eV_per_atom": -1.384, "structure_is_from": "the Materials Project"}, {"formula": "C", "share_of_atoms": 0.234}, {"formula": "FeS2", "space_group": "Pnnm", "share_of_atoms": 0.188, "formation_energy_eV_per_atom": -0.57, "structure_is_from": "the Materials Project"}, {"formula": "Fe2O3", "space_group": "R-3c", "share_of_atoms": 0.156, "formation_energy_eV_per_atom": -1.735, "structure_is_from": "the Materials Project"}], "energy_above_that_mixture_meV_per_atom": 300}, "measured": ["Measured at 180 K: a = 6.538 Å, b = 7.743 Å, c = 11.413 Å, α = 83.87°, β = 75.66° and γ = 78.73° (Farrugia et al., Organometallics, 2012; COD 4077981). The relaxed volume is 7.0% smaller. In the measured cell, the relaxed fractional coordinates put every atom within 0.15 Å of its measured place.", "Measured: volume 17.12 Å³/atom (180 K, diffraction)."], "notes_on_the_results": {"notes": ["DFT reaches this structure both by itself and after a learned potential has taken the relaxation's first steps. No distortion of lower symmetry was looked for, except any that an order of spins or orbitals brings, so the crystal may be unstable against one.", "Its volume ends 7% smaller than in the measured structure from which it began. The calculation leaves out thermal and zero-point expansion.", "The strongest bonds, judged by their lengths, form separate Fe₂C₆O₆S₂ groups, and the shortest contact between those is O–S at 2.91 Å.", "The formation energy is relative to ferromagnetic bcc Fe, graphite, O₂ molecules and orthorhombic S₈.", "The FeS₂ in the mixture lies 7 meV per atom below its usual form, which is in space group Pa-3 (COD 7700358).", "The relaxed crystal is itself among the listed phases, one from the Materials Project, and the Materials Project or the COD lists a sample in its space group.", "No lower state came from starting with parallel or opposed spins.", "The band gap is indirect, from a point near k = (0.13, 0.4, 0.14) to the zone-boundary point k = (0.5, 0.5, 0.5). The least direct gap lies at the zone-boundary point k = (0.5, 0.5, 0.5). Here k is in the reciprocal axes of the conventional cell."]}, "run_times": {"relaxation_and_ground_state": ["The learned potential PET-OMat, first guess at the structure, which DFT may not use (32 atoms): 14 s on 4 vCPUs (Intel Xeon).", "r²SCAN+rVV10 single point (32 atoms, 18 k-points, spin-polarised): 3 s on one H100 GPU.", "r²SCAN+rVV10 single point (32 atoms, 18 k-points, spin-polarised): 57 s on 4 vCPUs (Intel Xeon Platinum 8488C).", "r²SCAN+rVV10 relaxation, 2 runs (32 atoms): 26 s (12 k-points, 6 steps) and 2.3 min (18 k-points, 10 steps) on 4 vCPUs (Intel Xeon).", "r²SCAN+rVV10 relaxation (32 atoms, 24 k-points, 2 steps): 3 s on one H100 GPU.", "r²SCAN+rVV10 relaxation (32 atoms, 90 k-points, 2 steps): 15 s on 16 vCPUs (AMD EPYC).", "r²SCAN+rVV10 single point, 7 runs (light settings): from 7 s (32 atoms, 24 k-points) to 79 s (32 atoms, 60 k-points, spin-polarised) on 16 vCPUs (Intel Xeon), summing to 6.0 min.", "r²SCAN+rVV10 single point with band energies, 2 runs (32 atoms, 24 k-points): 14 s (bands at 83 k-points) and 25 s (bands at 105 k-points) on 16 vCPUs (AMD EPYC).", "Together these used 2.1 vCPU-hours and 7 s of an H100."]}}